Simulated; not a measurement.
{"formula": "Rb2SiP4O13", "space_group": "P-1", "property": "relaxed structure and formation energy", "method": {"name": "r²SCAN", "program": "dft", "known_error": "On oxides and halides in our tests, it missed measured formation enthalpies by 0.07 eV per atom and volumes by 1% on average. Its competing phases and elements may have used any of our builds. Put on one zero, their energies agreed within 0.13 meV per atom in nine of ten, but about one magnetic run in fifty ended in another state."}, "notes": ["A learned potential took the relaxation's first steps, and DFT finished it. No distortion of lower symmetry was looked for, except any that an order of spins or orbitals brings, so the crystal may be unstable against one.", "The hull is built from a list of measured and predicted phases of these elements, in the same method. Most of those were relaxed by a learned potential and then loosely by DFT, which in a few left the potential's cell as it was.", "A label such as Rb1 counts that element's sites, in the structure's order.", "Our list of phases has no other structure of this formula, so none was compared.", "The gap in r²SCAN is typically 20 to 30% too narrow, by our tests."], "values": {"formation_energy_eV_per_atom": -2.483, "energy_above_hull_meV_per_atom": 0, "cohesive_energy_eV_per_atom": 5.32, "band_gap_eV": 6.19, "gap_is_direct": false, "least_direct_gap_eV": 6.21, "density_g_per_cm3": 3.15, "volume_Å3_per_atom": 14.0, "magnetic_order": "none", "dimensions_of_bonding": 3, "is_polar": false, "nearest_neighbours_Å": {"P–O": 1.47, "Si–O": 1.76, "Rb–O": 2.8}, "neighbours": {"Rb1": "11 O at 2.89 to 3.52 Å", "Rb2": "10 O at 2.80 to 3.66 Å [2 more O at 3.99 to 4.02 Å]", "Si": "6 O at 1.76 to 1.79 Å [SiO₆ octahedron, angles 87 to 93°]", "P1, P2, P3 and P4": "4 O at 1.47 to 1.64 Å", "O1": "2 P at 1.60 Å (135° apart) and 1 Rb at 3.46 Å", "O2, O3, O7 and O9": "1 P at 1.52 to 1.54 Å, 1 Si at 1.77 to 1.78 Å (P–O–Si 135 to 140°) and 1 Rb at 3.03 to 3.28 Å", "O4": "1 P at 1.53 Å, 1 Si at 1.79 Å (P–O–Si 136°) and 2 Rb at 3.52 Å", "O5": "1 P at 1.54 Å, 1 Si at 1.76 Å (P–O–Si 139°) and 1 Rb at 3.56 Å", "O6 and O8": "1 P at 1.47 to 1.48 Å and 3 Rb at 2.80 to 3.17 Å", "O10 and O12": "1 P at 1.47 Å and 3 Rb (2 at 2.89 to 2.96 and 1 at 3.36 to 3.44 Å)", "O11 and O13": "2 P at 1.58 to 1.64 Å (125 to 131° apart)"}, "shortest_distances_of_other_pairs_Å": {"Rb–P": 3.57, "Rb–Rb": 3.77, "Rb–Si": 3.97}, "lowest_mixture_of_other_formulas": [{"formula": "RbPO3", "space_group": "P2_1/c", "share_of_atoms": 0.5, "formation_energy_eV_per_atom": -2.446, "structure_is_from": "the Materials Project"}, {"formula": "SiP2O7", "space_group": "P2_1/c", "share_of_atoms": 0.5, "formation_energy_eV_per_atom": -2.508, "structure_is_from": "the Materials Project"}], "energy_above_that_mixture_meV_per_atom": -6}, "measured": ["Measured at an unlisted temperature: a = 4.857 Å, b = 7.717 Å, c = 15.089 Å, α = 83.69°, β = 83.80° and γ = 81.95° (Königstein and Jansen, Chemische Berichte 127, 1213, 1994; COD 1536823). The relaxed volume is 1.1% larger. In the measured cell, the relaxed fractional coordinates put every atom within 0.11 Å of its measured place.", "Measured: volume 13.85 Å³/atom (diffraction)."], "structure": {"cell": {"a": 4.865, "b": 7.73, "c": 15.182, "alpha": 84.41, "beta": 83.92, "gamma": 81.97}, "sites": [["Rb", "2i", 0.172, 0.2464, 0.4884], ["Rb", "2i", 0.226, 0.1883, 0.9704], ["Si", "2i", 0.0469, 0.4343, 0.2412], ["P", "2i", 0.1745, 0.9108, 0.6924], ["P", "2i", 0.1826, 0.8131, 0.2118], ["P", "2i", 0.3945, 0.7188, 0.8501], ["P", "2i", 0.4851, 0.5839, 0.3368], ["O", "2i", 0.0141, 0.1016, 0.7081], ["O", "2i", 0.0408, 0.2166, 0.2899], ["O", "2i", 0.0536, 0.653, 0.1933], ["O", "2i", 0.2036, 0.4871, 0.6715], ["O", "2i", 0.2196, 0.5812, 0.8266], ["O", "2i", 0.2303, 0.937, 0.134], ["O", "2i", 0.2965, 0.3582, 0.1555], ["O", "2i", 0.3029, 0.7934, 0.936], ["O", "2i", 0.3138, 0.448, 0.3096], ["O", "2i", 0.3214, 0.922, 0.6027], ["O", "2i", 0.3721, 0.8739, 0.77], ["O", "2i", 0.3846, 0.6497, 0.424], ["O", "2i", 0.4584, 0.7433, 0.2578]], "relaxed_in": "r²SCAN", "before_relaxation": {"source": "a measured one from the Crystallography Open Database", "space_group": "P-1", "cell": {"a": 4.857, "b": 7.717, "c": 15.089, "alpha": 83.69, "beta": 83.8, "gamma": 81.95}, "sites": [["Rb", "2i", 0.1702, 0.2455, 0.4882], ["Rb", "2i", 0.227, 0.1962, 0.9701], ["Si", "2i", 0.0466, 0.4424, 0.2409], ["P", "2i", 0.1742, 0.9044, 0.6933], ["P", "2i", 0.1835, 0.822, 0.211], ["P", "2i", 0.3932, 0.7075, 0.8514], ["P", "2i", 0.4847, 0.5892, 0.3373], ["O", "2i", 0.0137, 0.0942, 0.7093], ["O", "2i", 0.0401, 0.2231, 0.29], ["O", "2i", 0.0537, 0.6622, 0.1929], ["O", "2i", 0.2052, 0.4817, 0.6714], ["O", "2i", 0.2191, 0.5703, 0.8274], ["O", "2i", 0.234, 0.9462, 0.1329], ["O", "2i", 0.2975, 0.3689, 0.1541], ["O", "2i", 0.303, 0.7798, 0.9375], ["O", "2i", 0.3121, 0.454, 0.3103], ["O", "2i", 0.324, 0.9187, 0.6038], ["O", "2i", 0.371, 0.8643, 0.7712], ["O", "2i", 0.385, 0.6533, 0.4248], ["O", "2i", 0.4573, 0.7501, 0.2583]]}}, "notes_on_the_results": {"notes": ["Through its 6 O, Si shares corners with 6 P. Through their 4 O, P1 and P2 each share corners with 1 Si and 2 P (P–O–P 125 to 135°). Through their 4 O, P3 and P4 each share corners with 2 Si and 1 P (P–O–P 125 to 131°). That count leaves out Rb.", "The formation energy is relative to bcc Rb, diamond Si, black P (measured enthalpies usually start from red P or else from white P, which lies higher) and O₂ molecules.", "The relaxed crystal is itself among the listed phases, one from the Materials Project, and the Materials Project or the COD lists a sample in its space group.", "No moments survive from a start with parallel spins.", "The band gap is indirect, from the zone-boundary point k = (0, 0.5, 0) to Γ. The least direct gap lies at Γ. Here k is in the reciprocal axes of the conventional cell."]}, "run_times": {"relaxation_and_ground_state": ["The learned potential PET-MAD, first guess at the structure, which DFT may not use (40 atoms): 16 s on 4 vCPUs (Intel Xeon).", "r²SCAN single point, 2 runs (40 atoms): 16 s (20 k-points, spin-polarised) and 31 s (80 k-points) on 16 vCPUs (AMD EPYC).", "r²SCAN relaxation (40 atoms, 20 k-points, 8 steps): 29 s on 16 vCPUs (AMD EPYC).", "r²SCAN single point with band energies, 2 runs (40 atoms, 20 k-points): 13 s (bands at 14 k-points) and 33 s (bands at 77 k-points) on 16 vCPUs (AMD EPYC).", "Together these used 34 vCPU-minutes."]}}